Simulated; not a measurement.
{"film": "amorphous In–Ga oxide (In:Ga = 1:5)", "defect": "none", "method": "Plane-wave PAW DFT in VASP 6.6.1, with the potentials In_d, Ga_d_GW, Zn, O and H, at 450 eV, in a periodic amorphous cell of about 72 metal atoms, made self-consistent at the one k-point (¼, ¼, ¼). Each run begins with a rough one in PBEsol, which in a charged cell gives a BRMIX warning, as it starts from neutral atoms. Every run is a single point at a structure that r²SCAN relaxed in our DFT code, in a cell that a learned potential had quenched. r²SCAN and LAK are meta-GGAs, and HSE06 is a screened hybrid. A shift is a core electron's binding energy, as XPS sees it, less its element's mean in the perfect cell. An initial-state shift has no hole, and is that of the depth of r²SCAN's 1s level, for the metals too. A shift with the hole comes from the cost in total energy of taking an electron from one atom's O 1s, In 3d, Ga 2p or Zn 2p shell and out of the cell, while the valence electrons relax, without spin, and the atoms and the other core electrons are held. That cost less the 1s level's depth is set against its mean over eight O, or two atoms of that metal, drawn at random from the perfect cell, and the difference is added to the initial-state shift. So a cell's drawn atoms of one element have the same mean shift in every method, and the methods' agreement on the metals is partly by construction. The crystals were relaxed in r²SCAN in VASP, and then run likewise. In, Ga and Zn count as bonded to O within 2.65, 2.35 and 2.5 Å, and to H within 2.45, 2.2 and 2.25, and H to O within 1.3.", "film's_making": "The film is modelled by 8 cubic, periodic and stoichiometric cells of 180 atoms, with no surface and no hydrogen of their own. A learned potential cooled each from a melt, at 10 K/ps from 1,900 to 700 K, at no pressure. r²SCAN relaxed the cells to zero pressure, though a cube keeps a shear stress of about 1 GPa, and aged them: it put a vacancy (neutral, and +2) or a proton at each O, or a hydride beside each metal atom, relaxed, undid that and relaxed again, and kept any form that was over 0.04 eV lower with no O–O or metal–metal bond. A wider search can still find lower ones. A sputtered or ALD film isn't made so, and its structure may differ.", "known_errors": "An initial-state shift can have the wrong sign beside a defect: in our first 450 or so defects, r²SCAN's hole added 0.4 to 1.0 eV at a hydroxyl, and took 0.3 to 1.0 eV from a metal with trapped electrons, 0.2 ± 0.1 from a hydride's metal and 0.1 ± 0.2 from an O beside a vacancy. Beside a charged defect that was alone, with no free carriers, the shifts would be roughly 0.2 eV higher for each positive charge and lower for each negative one, which can be 100% of them, and that isn't added. The few drawn atoms leave the zero of the shifts with a hole unsure by about 0.04 eV, or 8% of a shift of 0.5 eV. In five defects' cells, a cutoff of 600 eV or four k-points moved r²SCAN's shifts by at most 0.01 eV, or 2% of their mean size. Between gases, such shifts were within about 5% of those of PySCF with all electrons, though each metal had only two or three gases. No larger cell was tried, and no second code has repeated a film.", "lab_check": "Against hydroxyls' measured O 1s shifts in eight crystalline hydroxides and oxyhydroxides, r²SCAN's were 14% (0.16 eV) off on average, mostly too small, which passes our bar of 25%. LAK's and HSE06's were 12% off. In amorphous InGaZnO₄, ZnGa₂O₄ and ZnAl₂O₄, seven separations of O 1s from a metal's line, less the same in that metal's own oxide, were 92% (0.23 eV) off in r²SCAN, which misses that bar, though the sources themselves scatter by 0.1 to 0.3 eV. The shifts of metal–metal bonds in GaSe and InSe had the right sign and were 33% too small, but are too few for a test. No shift at a vacancy or a hydride was checked.", "summary_of": "XPS shifts", "density_g/cm³": 5.5, "cells": 8, "the Ga 2p shift of an atom drawn at random, with the hole, in eV": {"values": 16, "mean": {"r²SCAN": -0.02, "LAK": -0.02, "HSE06": -0.02}, "standard_deviation": {"r²SCAN": 0.22, "LAK": 0.22, "HSE06": 0.22}, "least": {"r²SCAN": -0.51, "LAK": -0.52, "HSE06": -0.53}, "most": {"r²SCAN": 0.3, "LAK": 0.33, "HSE06": 0.3}, "mean_by_the_atom's_neighbours,_or_for_a_hydroxyl's_H_by_its_O's": {"4 O (7 values)": {"r²SCAN": 0.05, "LAK": 0.04, "HSE06": 0.05}, "5 O (8 values)": {"r²SCAN": -0.13, "LAK": -0.13, "HSE06": -0.13}}}, "the In 3d shift of an atom drawn at random, with the hole, in eV": {"values": 16, "mean": {"r²SCAN": -0.01, "LAK": -0.01, "HSE06": -0.01}, "standard_deviation": {"r²SCAN": 0.25, "LAK": 0.26, "HSE06": 0.26}, "least": {"r²SCAN": -0.51, "LAK": -0.51, "HSE06": -0.52}, "most": {"r²SCAN": 0.38, "LAK": 0.39, "HSE06": 0.39}, "mean_by_the_atom's_neighbours,_or_for_a_hydroxyl's_H_by_its_O's": {"5 O (5 values)": {"r²SCAN": 0.12, "LAK": 0.13, "HSE06": 0.13}, "6 O (11 values)": {"r²SCAN": -0.07, "LAK": -0.07, "HSE06": -0.07}}}, "the O 1s shift of an atom drawn at random, with the hole, in eV": {"values": 64, "mean": {"r²SCAN": -0.02, "LAK": -0.02, "HSE06": -0.02}, "standard_deviation": {"r²SCAN": 0.37, "LAK": 0.38, "HSE06": 0.38}, "least": {"r²SCAN": -0.88, "LAK": -0.87, "HSE06": -0.88}, "most": {"r²SCAN": 0.95, "LAK": 0.97, "HSE06": 0.98}, "mean_by_the_atom's_neighbours,_or_for_a_hydroxyl's_H_by_its_O's": {"Ga3 (37 values)": {"r²SCAN": 0.07, "LAK": 0.07, "HSE06": 0.07}, "InGa2 (21 values)": {"r²SCAN": -0.13, "LAK": -0.13, "HSE06": -0.13}}}, "the binding energy of O 1s less Ga 2p's, less the same in crystalline β-Ga₂O₃, in eV": {"values": 8, "mean": {"r²SCAN": -0.15, "LAK": -0.13, "HSE06": -0.15}, "standard_deviation": {"r²SCAN": 0.03, "LAK": 0.03, "HSE06": 0.03}, "least": {"r²SCAN": -0.18, "LAK": -0.18, "HSE06": -0.19}, "most": {"r²SCAN": -0.1, "LAK": -0.09, "HSE06": -0.11}}, "the binding energy of O 1s less In 3d's, less the same in crystalline In₂O₃, in eV": {"values": 8, "mean": {"r²SCAN": 0.28, "LAK": 0.29, "HSE06": 0.26}, "standard_deviation": {"r²SCAN": 0.1, "LAK": 0.11, "HSE06": 0.1}, "least": {"r²SCAN": 0.11, "LAK": 0.1, "HSE06": 0.09}, "most": {"r²SCAN": 0.42, "LAK": 0.44, "HSE06": 0.41}}}